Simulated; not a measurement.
{"material": "amorphous Hf₈₁Y₁₂Ti₇ oxide", "family": "amorphous high-κ oxides", "design": {"base": "Hf", "second": "Y", "second_percent": 12, "third": "Ti", "third_percent": 7, "fourth": null, "fourth_percent": 0, "nitrogen": 0}, "nominal_atomic_percent": {"Hf": 27.55, "O": 65.99, "Ti": 2.38, "Y": 4.08}, "method": "One cell of this glass, which learned potentials quenched from the melt and DFT then relaxed. One cell's values scatter about the glass's. Springs kept the hot anions from pairing. So fast a quench leaves more disorder than a real glass has, and the composition may really crystallise or unmix. VASP then calculated the cells in r²SCAN+rVV10 at one k-point, without spin. A cell counts as relaxed if no force is over 0.15 eV/Å. A learned potential proposes how the ions follow a strain or a field, and directions in which it slides are pinned. That can leave one cell's modulus a fifth too high. The moduli are Voigt's averages, an upper bound. Neighbours are counted within 1.32 times the cation's usual distance to its three nearest anions, and their means are over the cations. The mean bond length averages each kind of bond's median. The formation energy is from the elements' crystals and molecules, whose runs had their own cutoff and k-meshes, with no correction. The electrons' responses are plain r²SCAN's. The spectrum is of independent electrons on a finer mesh, with the empty bands raised by HSE06's shift. Tauc's line is fitted where α is 30,000 to 200,000 per cm, and no gap is given where it ends well below the cells' lowest transitions. The index is at 633 nm, from ε∞ in a finite field, with that spectrum's dispersion.", "check_against_measurements": {"summary": "Against measurements on dense films and bulk glasses of oxides and oxynitrides, this method's mean error, and its root-mean-square error in a change, were: density 1% low and 5% (45 cases); Young's modulus 18% low and 21% (29 cases); index 1% high and 3% (34 cases); dielectric constant κ 3% low and 37% (76 cases); Tauc gap 13% low and 23% (31 cases, and 1 with no value). Over amorphous materials of all sorts, they were 1% high and 2% for 50 bond lengths, and 1% high and 13% for 53 coordination numbers. No formation energy or thermal conductivity was compared.", "properties": {"density": {"bar": "met", "least_change_taken_as_resolved": "12%"}, "Young's modulus": {"bar": "missed, with an error in a change of 21% (23% among films), against a bar of 11% and 64% for predicting no change", "least_change_taken_as_resolved": "26%"}, "refractive index": {"bar": "missed, with an error in a change of 4.1% among films, against a bar of 3.5% and 19% for predicting no change", "least_change_taken_as_resolved": "7%"}, "dielectric constant κ": {"bar": "missed, with an error in a change of 37% (45% among films), against a bar of 15% and 90% for predicting no change", "least_change_taken_as_resolved": "57%"}, "Tauc gap": {"bar": "missed, with an error in a change of 23%, against a bar of 9% and 39% for predicting no change", "least_change_taken_as_resolved": "26%"}, "mean bond length": {"bar": "missed, with an error in a change of 2.7% among films, against a bar of 2% and 22% for predicting no change", "least_change_taken_as_resolved": "4%"}, "mean coordination number": {"bar": "missed, with an error in a change of 13% (15% among films), against a bar of 10% and 69% for predicting no change", "least_change_taken_as_resolved": "17%"}}}, "atoms_in_the_cell": {"Hf": 28, "O": 66, "Ti": 2, "Y": 4}, "density_g_per_cm3": 8.772, "youngs_modulus_gpa": 136.248, "mean_coordination": 6.382, "mean_bond_length_angstrom": 2.127, "formation_energy_ev_per_atom": -3.724, "bulk_modulus_gpa": 105.759, "shear_modulus_gpa": 53.003, "failures": [], "structure_from_the_learned_potential": {"cubic_cell_side_angstrom": 10.742, "positions_angstrom": {"Hf": [[3.002, 5.423, 0.117], [1.127, 9.967, 3.793], [8.976, 10.62, 2.631], [8.415, 6.494, 3.088], [5.71, 6.687, 8.045], [3.75, 2.283, 10.581], [0.021, 6.752, 8.473], [0.956, 10.289, 10.657], [3.51, 1.517, 6.47], [9.235, 1.31, 7.968], [8.21, 3.362, 3.145], [3.192, 2.591, 3.301], [0.407, 7.559, 1.766], [1.169, 10.039, 7.24], [0.762, 7.046, 5.242], [0.355, 2.055, 5.153], [8.884, 2.137, 0.223], [0.898, 2.749, 1.208], [6.186, 0.701, 4.803], [2.842, 4.583, 6.629], [5.925, 9.899, 7.686], [8.481, 9.091, 9.911], [8.193, 5.44, 10.686], [3.833, 10.136, 2.202], [5.773, 4.544, 5.101], [6.02, 8.283, 4.037], [3.428, 6.357, 3.271], [6.17, 3.498, 8.679]], "O": [[4.152, 4.312, 3.849], [4.402, 5.929, 1.518], [7.977, 9.774, 1.108], [2.247, 5.698, 5.038], [6.911, 7.571, 2.345], [9.662, 8.431, 8.296], [4.289, 1.397, 4.542], [7.899, 7.745, 4.631], [10.034, 6.378, 6.522], [4.296, 8.192, 2.786], [10.424, 0.881, 1.086], [4.21, 4.06, 9.79], [4.491, 8.476, 7.914], [7.739, 5.039, 4.459], [2.952, 3.472, 1.392], [7.869, 10.618, 7.399], [9.766, 3.488, 1.511], [7.02, 8.05, 7.446], [5.482, 0.968, 6.763], [1.829, 0.339, 5.48], [2.993, 0.032, 7.621], [9.504, 5.36, 9.148], [4.642, 3.481, 6.623], [7.834, 1.634, 2.0], [1.998, 1.341, 0.018], [10.379, 8.735, 0.122], [1.585, 7.855, 7.289], [1.896, 6.165, 1.809], [7.48, 3.397, 10.336], [0.197, 9.01, 5.523], [10.481, 2.982, 7.052], [4.522, 1.441, 1.535], [10.212, 9.047, 2.865], [1.359, 4.057, 10.365], [2.274, 2.898, 5.394], [7.807, 2.815, 7.667], [9.559, 3.266, 4.62], [1.233, 5.068, 7.76], [5.176, 6.507, 4.603], [5.684, 10.277, 3.122], [10.502, 0.732, 3.737], [4.215, 6.857, 9.808], [5.412, 1.725, 9.552], [6.661, 2.741, 4.38], [8.363, 0.592, 9.819], [2.195, 9.271, 9.427], [10.209, 2.526, 9.536], [10.4, 6.568, 3.646], [1.808, 9.311, 1.597], [6.481, 9.577, 9.607], [1.192, 2.899, 3.17], [0.134, 0.08, 8.821], [5.884, 9.527, 5.61], [6.596, 5.11, 6.921], [7.618, 4.891, 1.952], [2.429, 2.744, 8.007], [2.407, 0.606, 2.949], [9.523, 6.473, 1.246], [6.479, 5.39, 9.424], [3.952, 6.03, 7.314], [8.029, 10.647, 4.373], [7.586, 7.354, 10.379], [1.971, 8.017, 3.856], [10.267, 0.544, 6.429], [4.575, 9.7, 0.486], [1.657, 6.695, 9.78]], "Ti": [[0.873, 3.46, 8.627], [2.931, 7.829, 8.707]], "Y": [[8.719, 9.015, 6.184], [8.835, 4.504, 6.477], [5.534, 7.701, 0.66], [6.285, 0.368, 0.458]]}}, "structure_relaxed_by_dft": {"cubic_cell_side_angstrom": 10.719, "positions_angstrom": {"Hf": [[3.026, 5.411, 0.136], [1.102, 9.937, 3.804], [8.947, 10.584, 2.61], [8.4, 6.496, 3.085], [5.745, 6.68, 8.041], [3.72, 2.282, 10.551], [0.036, 6.748, 8.45], [0.954, 10.238, 10.612], [3.497, 1.506, 6.457], [9.226, 1.303, 7.946], [8.2, 3.357, 3.134], [3.196, 2.589, 3.29], [0.41, 7.525, 1.754], [1.165, 9.973, 7.258], [0.763, 7.02, 5.232], [0.354, 2.037, 5.144], [8.854, 2.117, 0.214], [0.882, 2.718, 1.22], [6.176, 0.718, 4.801], [2.85, 4.575, 6.625], [5.873, 9.928, 7.692], [8.436, 9.061, 9.844], [8.159, 5.412, 10.664], [3.81, 10.134, 2.209], [5.771, 4.551, 5.072], [6.017, 8.298, 4.033], [3.428, 6.364, 3.279], [6.139, 3.47, 8.655]], "O": [[4.15, 4.309, 3.834], [4.418, 5.935, 1.535], [7.956, 9.738, 1.077], [2.274, 5.701, 5.044], [6.897, 7.573, 2.347], [9.728, 8.485, 8.238], [4.274, 1.369, 4.525], [7.886, 7.737, 4.637], [10.019, 6.352, 6.514], [4.283, 8.204, 2.801], [10.392, 0.861, 1.079], [4.206, 4.055, 9.762], [4.499, 8.443, 7.903], [7.733, 5.035, 4.444], [2.943, 3.471, 1.391], [7.816, 10.631, 7.395], [9.733, 3.465, 1.517], [7.044, 8.09, 7.498], [5.481, 1.024, 6.755], [1.806, 0.343, 5.497], [3.048, 10.696, 7.581], [9.486, 5.37, 9.132], [4.646, 3.504, 6.606], [7.815, 1.619, 2.0], [1.993, 1.305, 0.035], [10.344, 8.689, 0.086], [1.6, 7.777, 7.224], [1.906, 6.141, 1.808], [7.443, 3.371, 10.325], [0.211, 8.979, 5.513], [10.474, 2.93, 7.036], [4.487, 1.455, 1.556], [10.18, 9.011, 2.846], [1.391, 4.013, 10.337], [2.274, 2.9, 5.381], [7.797, 2.822, 7.659], [9.53, 3.245, 4.621], [1.218, 5.034, 7.739], [5.167, 6.514, 4.605], [5.69, 10.275, 3.094], [10.456, 0.72, 3.726], [4.236, 6.848, 9.804], [5.385, 1.704, 9.533], [6.643, 2.74, 4.366], [8.365, 0.566, 9.794], [2.082, 9.2, 9.292], [10.166, 2.565, 9.523], [10.389, 6.541, 3.619], [1.796, 9.291, 1.578], [6.432, 9.574, 9.612], [1.186, 2.883, 3.172], [0.172, 0.167, 8.793], [5.847, 9.526, 5.623], [6.59, 5.14, 6.889], [7.593, 4.886, 1.948], [2.451, 2.721, 7.996], [2.375, 0.606, 2.973], [9.483, 6.464, 1.232], [6.475, 5.35, 9.392], [3.92, 6.037, 7.372], [7.997, 10.597, 4.36], [7.544, 7.328, 10.334], [1.948, 7.99, 3.821], [10.201, 0.493, 6.394], [4.508, 9.712, 0.47], [1.682, 6.645, 9.748]], "Ti": [[0.88, 3.435, 8.617], [2.96, 7.746, 8.64]], "Y": [[8.706, 9.056, 6.161], [8.822, 4.487, 6.475], [5.53, 7.73, 0.666], [6.259, 0.38, 0.493]]}}, "run_times": ["melt and quench on the learned potential PET-MAD-S 1.6 (with VASP's single points, to correct its pressure), 6 runs (97 to 100 atoms): 8,272 to 15,215 s each on 4 vCPUs (AMD EPYC).", "r²SCAN+rVV10 relaxation in VASP, 6 runs (97 to 100 atoms): 273 to 1,147 s each on 16 vCPUs (AMD EPYC, Intel Xeon).", "r²SCAN response to a field in VASP, 4 runs (100 atoms): 1,525 to 2,712 s each on 16 vCPUs (AMD EPYC).", "r²SCAN+rVV10 force constants in VASP, 4 runs (100 atoms): 681 to 1,197 s each on 16 vCPUs (AMD EPYC, Intel Xeon).", "r²SCAN+rVV10 elastic constants in VASP, 6 runs (97 to 100 atoms): 965 to 4,172 s each on 16 vCPUs (AMD EPYC, Intel Xeon).", "HSE06 levels in VASP, 4 runs (100 atoms): 257 to 417 s each on 16 vCPUs (AMD EPYC).", "r²SCAN optical spectrum in VASP, 4 runs (100 atoms): 504 to 1,034 s each on 16 vCPUs (AMD EPYC, Intel Xeon)."]}